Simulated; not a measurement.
{"formula": "Ca8P5", "space_group": "Amm2", "property": "orbital make-up of the electronic states", "method": {"name": "r²SCAN+rVV10, with Löwdin's projections of the states", "program": "our DFT code", "known_error": "In our tests on 61 crystals, our DFT code and VASP agreed within 0.05 eV on a centre and 1 point on a share nine times in ten, but another choice of orbitals often changes a share by 10 to 60% of itself, and typically moves a centre by 0.1 eV, or by 0.3 for an early metal's d and 0.7 for a metal's p."}, "notes": ["Our DFT code projects the states on free atoms' orbitals, made orthogonal by Löwdin's method, and our own script averages over energy, so counts and shares are approximate.", "A shell's centre is the mean energy of the middle 80% of its filled states, over all its element's atoms, and its marks are the means around their 10% and 90% points. Its count includes its share of the bonds, so a formally empty shell has one too.", "Energies are from the Fermi level, and states are counted down to −17 eV. A shell may have gaps between its marks, so its centre is a mean and needn't be a level. Weight in a distant band can pull a mark far out, and the centre too.", "Densities of states are of both spins, and are converged to about 5%, except beside narrow peaks and in dips. Those at the Fermi level are averaged over about 0.1 eV, so beside a steep edge they take in its tail.", "The rest of the states lies in shells that aren't named, such as most elements' outer s, or in no orbital, as between the atoms. Most metals' empty p shells aren't projected on, so their neighbours' counts and shares take in part of that weight.", "The empty d shell of Ca is projected on for the shares, and not for the counts.", "The d shell of Ca is wide enough to take in part of the neighbours' states, so its weight at the Fermi level can be too high.", "The remaining notes are on the crystal's structure and ground state.", "r²SCAN+rVV10 can give a metal moments that are too large, or that the real one lacks, and can choose the wrong order."], "caution": "The crystal's structure or ground state is in some doubt; see the notes after the results.", "values": {"filled_shells": {"P 3p": {"electrons_per_atom": 4.9, "centre_eV": -2.59, "lower_mark_eV": -3.7, "upper_mark_eV": -1.8}}, "states_at_the_fermi_level_per_eV_per_atom": 0.28, "mean_states_per_eV_per_atom_in_ranges_from_the_fermi_level": {"−1.5 to 0 eV": 0.062, "−0.3 to 0 eV": 0.21, "0 to 0.3 eV": 0.23, "0 to 1.5 eV": 0.52}, "shares_at_the_fermi_level_percent": {"Ca 3d": 64, "P 3p": 11, "the rest": 24}, "states_at_the_fermi_level_per_eV_per_atom_of_its_element": {"Ca 3d": 0.3, "P 3p": 0.084}}, "structure": {"cell": {"a": 4.177, "b": 20.509, "c": 7.666}, "sites": [["Ca", "2a", 0, 0, 0], ["Ca", "2b", 0.5, 0, 0.369], ["Ca", "4d", 0, 0.105, 0.6467], ["Ca", "4d", 0, 0.2292, 0.3806], ["Ca", "4e", 0.5, 0.1492, 0.0545], ["P", "2b", 0.5, 0, 0.7521], ["P", "4d", 0, 0.0947, 0.2626], ["P", "4e", 0.5, 0.2095, 0.6742]], "relaxed_in": "r²SCAN+rVV10", "starting_structure": "a calculated one from the Open Quantum Materials Database"}, "ground_state": {"method": "r²SCAN+rVV10", "program": "our DFT code", "energy_above_hull_meV_per_atom": 33, "magnetic_order": "ferromagnetic", "kind_of_order_is_decided_in_this_method": false}, "notes_on_the_results": {"notes": ["Within 1.5 eV of the Fermi level the density of states, per eV and atom and averaged over about 0.1 eV, is highest (0.87) at +0.90 eV. Unaveraged, it is under 0.002, as in a gap or a very light band, from about −1.32 to −0.57 eV.", "The remaining notes are on the crystal's structure and ground state.", "The magnetic order is undecided, since no order with opposed spins was tried."]}, "run_times": {"this_property": ["Our DFT code, r²SCAN+rVV10 single point with density of states, 2 runs (13 atoms, 225 k-points, 1,296-point k-mesh for the density of states, spin-polarised): 2.5 to 3.0 min each on 16 vCPUs (AMD EPYC).", "Of these, the runs added for the analysis of the shells (methods run: r²SCAN+rVV10) used 40 vCPU-minutes.", "Of these, the runs added for the analysis of the Fermi level (methods run: r²SCAN+rVV10) used 47 vCPU-minutes.", "A calculation may also rest on runs that weren't added for it."]}}